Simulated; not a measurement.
{"formula": "LaAuInGa", "space_group": "F-43m", "property": "orbital make-up of the electronic states", "method": {"name": "r²SCAN, with Löwdin's projections of the states", "program": "our DFT code", "known_error": "In our tests on 61 crystals, our DFT code and VASP agreed within 0.05 eV on a centre and 1 point on a share nine times in ten, but another choice of orbitals often changes a share by 10 to 60% of itself, and typically moves a centre by 0.1 eV, or by 0.3 for an early metal's d and 0.7 for a metal's p."}, "notes": ["Our DFT code projects the states on free atoms' orbitals, made orthogonal by Löwdin's method, and our own script averages over energy, so counts and shares are approximate.", "A shell's centre is the mean energy of the middle 80% of its filled states, over all its element's atoms, and its marks are the means around their 10% and 90% points. Its count includes its share of the bonds, so a formally empty shell has one too.", "Energies are from the Fermi level, and states are counted down to −12 eV, or −17 for La 5d, In 5s, In 5p, Ga 4s and Ga 4p. A shell may have gaps between its marks, so its centre is a mean and needn't be a level. Weight in a distant band can pull a mark far out, and the centre too.", "Densities of states are of both spins, and are converged to about 5%, except beside narrow peaks and in dips. Those at the Fermi level are averaged over about 0.1 eV, so beside a steep edge they take in its tail.", "The rest of the states lies in shells that aren't named, such as most elements' outer s, or in no orbital, as between the atoms. Most metals' empty p shells aren't projected on, so their neighbours' counts and shares take in part of that weight.", "The d shell of La is wide enough to take in part of the neighbours' states, so its weight in the filled states and at the Fermi level can be too high.", "The f shell of La is empty in the free atom, so its count is mixed in from other states, and its weight in the filled states and at the Fermi level depends much on the projection.", "These states are calculated without spin–orbit coupling, which would split Au 5d and In 5p."], "structure": {"cell": {"a": 7.186}, "sites": [["La", "4a", 0, 0, 0], ["Au", "4c", 0.25, 0.25, 0.25], ["In", "4b", 0.5, 0.5, 0.5], ["Ga", "4d", 0.75, 0.75, 0.75]], "relaxed_in": "r²SCAN", "starting_structure": "a calculated one from the Alexandria database"}, "values": {"filled_shells": {"La 5d": {"electrons_per_atom": 2.4, "centre_eV": -3.0, "lower_mark_eV": -6.5, "upper_mark_eV": -0.5}, "La 4f": {"electrons_per_atom": 0.2, "centre_eV": -1.87, "lower_mark_eV": -4.9, "upper_mark_eV": -0.2}, "Au 5d": {"electrons_per_atom": 9.6, "centre_eV": -4.73, "lower_mark_eV": -5.4, "upper_mark_eV": -3.8}, "In 5s": {"electrons_per_atom": 1.1, "centre_eV": -5.61, "lower_mark_eV": -8.0, "upper_mark_eV": -1.8}, "In 5p": {"electrons_per_atom": 2.0, "centre_eV": -3.0, "lower_mark_eV": -6.7, "upper_mark_eV": -0.6}, "Ga 4s": {"electrons_per_atom": 1.3, "centre_eV": -5.81, "lower_mark_eV": -7.9, "upper_mark_eV": -2.2}, "Ga 4p": {"electrons_per_atom": 1.8, "centre_eV": -2.62, "lower_mark_eV": -6.5, "upper_mark_eV": -0.5}}, "states_at_the_fermi_level_per_eV_per_atom": 0.35, "mean_states_per_eV_per_atom_in_ranges_from_the_fermi_level": {"−1.5 to 0 eV": 0.46, "−0.3 to 0 eV": 0.44, "0 to 0.3 eV": 0.22, "0 to 1.5 eV": 0.49}, "shares_at_the_fermi_level_percent": {"La 5d": 26, "Ga 4p": 24, "In 5p": 16, "La 4f": 8, "Au 5d": 5, "Ga 4s": 4, "In 5s": 4, "the rest": 12}, "states_at_the_fermi_level_per_eV_per_atom_of_its_element": {"La 5d": 0.37, "La 4f": 0.12, "Au 5d": 0.069, "In 5s": 0.053, "In 5p": 0.23, "Ga 4s": 0.063, "Ga 4p": 0.34}}, "ground_state": {"method": "r²SCAN", "program": "our DFT code", "energy_above_hull_meV_per_atom": 143, "magnetic_order": "none"}, "notes_on_the_results": {"notes": ["Within 1.5 eV of the Fermi level the density of states, per eV and atom and averaged over about 0.1 eV, is highest (1.09) at the upper end of that range. Within 1.5 eV of the Fermi level it is lowest (0.22) at +0.15 eV."]}, "run_times": {"this_property": ["Our DFT code, r²SCAN single point with density of states (4 atoms, 9×9×9 k-mesh, 16×16×16 k-mesh for the density of states): 62 s on 4 vCPUs (Intel Xeon)."]}}